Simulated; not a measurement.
{"formula": "YNi2Si", "space_group": "Pnma", "property": "dilute substitutional solute", "of": {"solute": "Ga"}, "method": {"name": "r²SCAN supercell, relaxed in a fixed cell and corrected for its strain", "program": "dft", "known_error": "In pure non-magnetic metals, plain r²SCAN missed 22 measured heats of solution by 0.13 eV on average and up to 0.5, 32 changes of volume by 0.6 Å³ and up to 3.8, with transition metals' the worst, and 18 bindings with a vacancy by 0.07 eV and up to 0.2, and all three heats at saturation were 0.3 to 0.7 eV too high; no compound was checked."}, "notes": ["One atom of Ga took the place of one of Si or Ni or Y in a supercell of 64 atoms that repeats every 10.8 Å, and the atoms were relaxed in the fixed cell. Each of three unlike sites was calculated."], "caution": "Some of these results are doubtful; see the notes after them.", "structure": {"cell": {"a": 7.042, "b": 6.312, "c": 5.413}, "sites": [["Y", "4c", 0.0319, 0.25, 0.1514], ["Ni", "8d", 0.1687, 0.058, 0.5894], ["Si", "4c", 0.3747, 0.25, 0.8484]], "relaxed_in": "r²SCAN", "starting_structure": "a calculated one from the Materials Cloud three-dimensional crystals database, as copied in the data set Massive Atomic Diversity"}, "values": {"replaces": "Si", "heat_of_solution_from_its_element_eV": -0.96, "chemical_potential_of_the_replaced_atom_for_that_heat_from_its_element_eV": -1.57, "heat_of_solution_at_saturation_eV": 0.07, "change_of_volume_Å3_per_solute_atom": 3.2}, "ground_state": {"method": "r²SCAN", "program": "dft", "energy_above_hull_meV_per_atom": 1, "magnetic_order": "none"}, "notes_on_the_results": {"notes": ["Its heat of solution on Si is −0.96 eV, counted from α-Ga (space group Cmce), so dissolving it gives off heat. That is for the growth of the host that favours the solute most, with a chemical potential, counted from the element at 0 K, of −1.57 eV for Si, in equilibrium with solid YNi₄Si from the Materials Project, solid Y₃Ni₆Si₂ from the Materials Project and solid YNiSi (structure by analogy). The heat would be 0.31 eV on Ni and 0.98 eV on Y, in the growth that favours each. So those differences needn't be site preferences. The Ga prefers the site of Si to that of Ni by 1.28 eV where the host is grown poorest in Si or Ni, and the site of Si to that of Ni by 1.22 eV where it is poorest in Y. At saturation the heat on Si is 0.07 eV, with chemical potentials, counted from the elements at 0 K, of −0.99 eV for Ga and −1.53 eV for Si, in equilibrium with solid YNiSi (structure by analogy) and solid YNiGa from the Materials Project. That heat depends on how stable solid YNiSi really is, for which only a predicted structure was used. The higher the heat at saturation, the less dissolves.", "With the Ga on Si, relaxing moves the nearest atoms: 6 Ni by up to 0.18 Å outwards. The Ga ends 0.12 Å off the site, and as nearest neighbours has 6 Ni at 2.41 to 2.53 Å. By the cell's stress and the host's bulk modulus, each atom of Ga would swell the crystal by 3.2 Å³, or 21% of a mean atom's volume. The solute is set against the supercell relaxed without it, which lies 0.07 eV under the undistorted crystal. This state has no moments, and no run started with one on the solute.", "On Ni the Ga would change the volume by +6.0 Å³, and has 3 Ni at 2.40 to 2.68 Å, 3 Si at 2.49 to 2.61 Å and 1 Y at 2.86 Å. On Y it would change the volume by −9.3 Å³, and has 8 Ni at 2.55 to 3.28 Å and 3 Si at 2.77 to 3.01 Å.", "No site between the atoms was calculated. Each cell was relaxed again after the Ga had been pushed 0.3 Å off its place, so that no symmetry could hold it. That lowered the cell's energy by 0.08 eV for the lone Ga on Si, and the results above are for that form. A lower form may still have been missed. Zero-point motion and the entropy of vibrations are left out.", "The remaining notes are on the crystal's structure and ground state.", "Learned potentials relaxed some other structures of this formula and put them higher, and DFT didn't calculate them, so one may still be lower."]}, "run_times": {"this_property": ["Choice of a supercell: 2 s on 16 vCPUs (AMD EPYC).", "r²SCAN single point, 13 runs: from 11 s (16 atoms, 576 k-points) to 5.7 min (64 atoms, 144 k-points) on 16 vCPUs (AMD EPYC), summing to 36 min.", "r²SCAN relaxation in a fixed cell, 10 runs (64 atoms, 3×3×3 k-mesh): from 53 s (4 steps) to 2.3 min (7 steps) on 16 vCPUs (AMD EPYC), summing to 15 min.", "Together these used 13 vCPU-hours.", "Its runs, timed or not, include those on the perfect crystal, but not any shared ones behind its elements' energies and its competing phases."]}}